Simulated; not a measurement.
{"formula": "Na2DyPuO6", "space_group": "R3", "property": "refractive index and optical absorption", "method": {"name": "r²SCAN by independent particles, moved to HSE06's gap, without excitons, local fields, phonons or spin–orbit coupling", "program": "our DFT code", "known_error": "We have no test on magnets or with 4f electrons held in the core, and in our tests on 54 other crystals with direct gaps over 1.2 eV, it missed the refractive index measured below the gap by 3% on average."}, "notes": ["Spin–orbit coupling, which is left out, splits a partly filled f shell, and may change the gap and this spectrum markedly.", "The onsets share the error of HSE06's gap. We have no test on such magnets, and in our tests on four magnetic dioxides of actinides HSE06 missed the measured gap by 0.3 eV on average.", "The remaining notes are on the crystal's structure and ground state.", "Dy is calculated as trivalent, with its 4f electrons held in the core, so their moment and levels are left out. Its PAW file is pslibrary's, regenerated with an added f projector that was set by agreement with VASP.", "A partly filled 5f shell has several states in r²SCAN, and a calculation can end in one that is up to 0.1 eV per atom above the lowest, with another gap and another ranking of the magnetic orders.", "r²SCAN puts the filled 5f levels of plutonium too high and the empty ones too low, so the real gap may be much wider than r²SCAN's, as it was by 1.5 to 2 eV in our tests of three dioxides.", "With spin–orbit coupling a gap in r²SCAN is usually too narrow, so it needn't be nearer the real one than the gap without.", "The ground state's values with spin–orbit coupling are our DFT code's without it, plus the changes that VASP finds in r²SCAN, since our DFT code can't add it with our PAW files that hold 4f electrons in the core.", "r²SCAN can choose the wrong magnetic order, or give one to a crystal that really has none."], "caution": "The crystal's structure or ground state is in some doubt; see the notes after the results.", "structure": {"cell": {"a": 5.74, "c": 14.467}, "sites": [["Na", "3a", 0, 0, 0], ["Na", "3a", 0, 0, 0.5015], ["Dy", "3a", 0, 0, 0.7326], ["Pu", "3a", 0, 0, 0.2299], ["O", "9b", 0.0162, 0.4138, 0.973], ["O", "9b", 0.0843, 0.7223, 0.8148]], "relaxed_in": "r²SCAN", "starting_structure": "a calculated one from the Alexandria database"}, "values": {"refractive_index_at_long_wavelengths": 2.13, "electronic_permittivity": 4.55, "refractive_index_at_589_nm": 2.26, "birefringence_at_long_wavelengths": 0.0, "birefringence_at_589_nm": 0.002, "abbe_number": 11, "onset_of_direct_absorption_at_1_per_μm_eV": 3.33, "onset_above_band_gap_eV": 0.06, "onset_of_direct_absorption_at_10_per_μm_eV": 3.4, "direct_absorption_at_589_nm_per_μm": 0, "efficiency_of_an_ideal_solar_cell_0.5_μm_thick_by_direct_absorption_percent": 2.0}, "ground_state": {"method": "r²SCAN", "program": "our DFT code", "energy_above_hull_meV_per_atom": 35, "magnetic_order_without_4f_moments": "antiferromagnetic"}, "notes_on_the_results": {"notes": ["Every transition is moved up by 1.13 eV, which makes the least direct gap 3.33 eV, as in HSE06. The band gap in HSE06 is 3.27 eV, and without phonons nothing is absorbed between the two.", "The transition across r²SCAN's least direct gap is weak: its Kane energy 2|p|²/m is 0.03 eV, as a mean over polarisations (0.03 across c and 0.02 along c). The first transition at that point whose mean Kane energy is 1 eV or more lies 2.79 eV higher. But absorption is strong just above that gap, so the transition across the least direct gap doesn't describe the edge.", "The polarisations' onsets lie close together: their spread, from where one reaches 1 per μm to where all do, is 0.01 eV.", "Up to 10 eV, the mean ε₂, smoothed by 0.1 eV, has peaks of 6.0 at 3.8 eV, 6.2 at 6.2 eV and 4.6 at 8.7 eV.", "In a magnet one shift for all transitions is crude, and those within an ion's own shell, which colour many such crystals, are missing. With Pu, spin–orbit coupling could lower the edge by anything from almost nothing to about 1.2 eV, and no value from this spectrum is corrected for that. If p, d or f levels of Pu form a band edge, spin–orbit coupling mixes them, which can brighten a weak or forbidden transition, though not one that parity forbids. The 4f electrons of Dy are held in the core, so every transition from or to them is missing, and the real crystal can absorb light below these onsets. r²SCAN misplaces the f levels of Pu, so the transitions from or to them are unreliable.", "The remaining notes are on the crystal's structure and ground state.", "The ground state's moments on plutonium are the spins alone, without the orbital moments that spin–orbit coupling brings. The real moments on plutonium, and their order, may be quite different, or they may vanish.", "The ground state's band edges weren't searched for again with spin–orbit coupling, so its gap with that may be too wide."]}, "run_times": {"this_property": ["Our DFT code, HSE06 single point with band energies, 2 runs (20 atoms, 32 k-points, bands at 2 k-points, spin-polarised): 2.3 to 4.3 min each on 16 vCPUs.", "Our DFT code, PBEsol+U single point, 2 runs (20 atoms, 16 k-points, spin-polarised): 13 to 17 s each on 4 vCPUs (Intel Xeon).", "Our DFT code, PBEsol+U search for the lowest filling of the orbitals (20 atoms, 16 k-points, spin-polarised, light settings): 58 s on 4 vCPUs (Intel Xeon).", "Our DFT code, r²SCAN single point with independent-particle optics, 2 runs (20 atoms, 196 k-points, spin-polarised): 2.2 min (1 k-point for the optics, 63 empty bands) and 20 min (94 empty bands, k·p interpolation between the k-points) on 16 vCPUs (Intel Xeon).", "Together these used 7.9 vCPU-hours."]}}